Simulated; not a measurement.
{"formula": "RbCrO3Cl", "space_group": "P2_1/c", "property": "dielectric response", "method": {"name": "r²SCAN perturbation theory, at 0 K", "program": "dft", "known_error": "In our tests against measurements, in r²SCAN, electronic permittivities under 5, in transition metals' compounds, were typically 10% off (4 crystals), and static ones under 20 were 4% off (85, mostly measured at room temperature)."}, "notes": ["The indices and the reflectance, at normal incidence, hold well below the gap and above the vibrations, and the polarisability is by Clausius and Mossotti's relation. A single permittivity is a mean over directions, and the single index and the reflectance follow from the mean electronic permittivity. The principal indices are listed lowest first, and the birefringence is their spread.", "Tensors have x along a and y in the plane of a and b, and a Born tensor is that of the atom at its site's listed position, with a row for each direction of the field. An element's sites are numbered in the structure's order.", "The listed frequencies are harmonic, at Γ and transverse, with each degenerate set given once. Stability away from Γ wasn't calculated.", "The remaining notes are on the crystal's structure and ground state.", "In a chromate or an alkali metal's vanadate, the gap in r²SCAN can be too wide, as four were by 15 to 23% in our tests."], "structure": {"cell": {"a": 8.038, "b": 7.583, "c": 8.023, "beta": 90.9}, "sites": [["Rb", "4e", 0.1833, 0.1446, 0.1353], ["Cr", "4e", 0.2223, 0.6275, 0.1299], ["Cl", "4e", 0.4521, 0.7213, 0.6411], ["O", "4e", 0.0718, 0.7341, 0.6178], ["O", "4e", 0.2072, 0.5113, 0.2953], ["O", "4e", 0.2233, 0.5011, 0.9707]], "relaxed_in": "r²SCAN", "starting_structure": "a measured one from the Crystallography Open Database"}, "values": {"static_permittivity": 5.21, "electronic_permittivity": 2.68, "ionic_permittivity": 2.53, "refractive_index": 1.64, "principal_refractive_indices": [1.615, 1.645, 1.651], "birefringence": 0.036, "reflectance_below_the_gap": 0.058, "electronic_polarisability_Å3_per_formula_unit": 10.5, "static_permittivity_tensor": [[6.3, 0, -0.31], [0, 4.91, 0], [-0.31, 0, 4.42]], "electronic_permittivity_tensor": [[2.72, 0, 0.02], [0, 2.7, 0], [0.02, 0, 2.61]], "born_charges_e": [{"site": "Rb", "mean": 1.39, "tensor": [[1.34, -0.07, 0], [-0.07, 1.48, -0.15], [-0.01, -0.04, 1.35]]}, {"site": "Cr", "mean": 2.49, "tensor": [[2.42, -0.09, 0.05], [-0.02, 2.51, -0.14], [0.03, -0.01, 2.54]]}, {"site": "Cl", "mean": -0.67, "tensor": [[-1.14, 0.49, -0.05], [0.5, -0.59, 0], [-0.03, 0.01, -0.26]]}, {"site": "O1", "mean": -1.1, "tensor": [[-1.56, -0.79, -0.09], [-0.79, -1.28, -0.1], [-0.1, -0.06, -0.47]]}, {"site": "O2", "mean": -1.1, "tensor": [[-0.57, -0.1, 0.02], [-0.14, -1.09, 0.84], [0.09, 0.8, -1.63]]}, {"site": "O3", "mean": -1.02, "tensor": [[-0.49, -0.04, 0.07], [-0.07, -1.03, -0.74], [0.02, -0.86, -1.53]]}], "infrared_active_frequencies_cm-1": [30, 51, 62, 64, 71, 72, 76, 81, 90, 92, 99, 100, 104, 106, 108, 215, 221, 238, 242, 313, 325, 386, 391, 399, 400, 467, 467, 978, 980, 1000, 1005, 1018, 1023], "permittivity_that_each_adds": [0.0, 0.38, 0.31, 0.0, 0.0, 0.39, 0.0, 0.1, 0.17, 0.01, 0.03, 0.0, 0.53, 0.32, 0.02, 0.0, 0.0, 0.0, 0.0, 0.0, 0.0, 0.0, 0.0, 0.0, 0.0, 0.07, 0.03, 0.02, 0.0, 0.04, 0.07, 0.01, 0.01], "other_optical_frequencies_cm-1": [37, 39, 42, 49, 49, 58, 64, 65, 73, 73, 82, 85, 88, 91, 101, 104, 106, 115, 216, 221, 229, 237, 319, 323, 386, 391, 398, 403, 473, 480, 978, 984, 989, 1008, 1011, 1025], "highest_polar_longitudinal_frequency_cm-1": 1045}, "ground_state": {"method": "r²SCAN", "program": "dft", "energy_above_hull_meV_per_atom": 5, "magnetic_order": "none"}, "notes_on_the_results": {"notes": ["Of the 2.53 that the ions add to the mean permittivity, 0.53 comes from the vibration at 104 cm⁻¹ (kinetic energy 48% Rb, 34% O and 16% Cr), 0.39 from that at 72 cm⁻¹ (42% Cl, 33% Rb and 19% O) and 0.38 from that at 51 cm⁻¹ (43% Rb, 26% O, 16% Cr and 15% Cl). The polar vibrations' mean frequency, weighted by what each adds and taken over inverse squares, is 77 cm⁻¹.", "The lowest optical vibration's kinetic energy is 60% Rb and 32% O, and the highest one's 68% O and 32% Cr.", "The structure's symmetry forbids piezoelectricity."]}, "run_times": {"this_property": ["r²SCAN DFPT Γ-point phonons, permittivity and Born charges with their ground state (24 atoms, 3×3×3 k-mesh, further k-points of its own for the field's response): 56 s on 16 vCPUs (AMD EPYC)."]}}